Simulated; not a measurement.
{"formula": "Cu2CdGeSe2S2", "space_group": "C2", "property": "point defect", "of": {"defect": "Cu vacancy"}, "method": {"name": "HSE06 supercell at one k-point, with the atoms held where r²SCAN left them after a search in PBEsol, and corrected for its size", "program": "VASP 6.6.1, with our DFT code for the band gap and the permittivities, and pydefect 0.10.1 for the correction", "known_error": "This sort of defect wasn't checked systematically, but donors' levels deeper than 0.1 eV were 0.3 eV from measured ones on average, and anion vacancies' 0.5 eV."}, "notes": ["A shallow level's depth isn't the hybrid's own, since the model takes its mass and permittivity from the study in r²SCAN.", "The remaining notes are on the crystal's structure and ground state.", "r²SCAN puts Cu's and Ag's filled d levels too high, so such a compound's gap is typically 0.6 to 1.1 eV too narrow, and can close."], "caution": "Some of these results are doubtful; see the notes after them.", "structure": {"cell": {"a": 12.092, "b": 5.626, "c": 5.64, "beta": 117.02}, "sites": [["Cu", "4c", 0.2505, 0, 0.2798], ["Cd", "2a", 0, 0.4955, 0], ["Ge", "2b", 0, 0.015, 0.5], ["Se", "4c", 0.1381, 0.7775, 0.8663], ["S", "4c", 0.1313, 0.2344, 0.4021]], "relaxed_in": "r²SCAN", "starting_structure": "a calculated one from the Open Quantum Materials Database"}, "values": {"host_band_gap_eV": 1.2, "stable_charges": [0, -1], "transition_levels": [{"charges": "0/-1", "above_valence_band_eV": 0.05, "below_conduction_band_eV": 1.15, "kind": "shallow acceptor"}]}, "ground_state": {"method": "r²SCAN", "program": "our DFT code", "energy_above_hull_meV_per_atom": 12, "magnetic_order": "none"}, "notes_on_the_results": {"notes": ["Charges from +1 to −1 were calculated, in a supercell of 48 atoms whose images lie 10.4 Å apart. There, at one mean-value k-point, away from Γ, VASP relaxed six defect structures with PBEsol, and then, with r²SCAN, the best at each charge that the defect held. A relaxation stops, often at its first step in the second functional, once it is predicted to gain under 4 meV more in the first or 8 meV in the second, and that gain is counted. One that runs out of steps may have up to 50 meV left. The size correction (after Kumagai and Oba) uses a static permittivity of 11.2 to 11.5 by axis, from our DFT code's perturbation theory with r²SCAN. That functional gives this crystal a direct gap of only 0.44 eV, so the permittivity is a rough one, from a coarse k-mesh that avoids the points of high symmetry.", "VASP then ran HSE06 on two of the defect's structures and on the perfect cell, with the atoms held. Those are the states that were stable in r²SCAN or might become so, and the hybrid hasn't tested any other charge. The valence-band top is the perfect cell's highest level, moved by r²SCAN's step from its k-point to the true top, and the gap of 1.2 eV is HSE06's by our DFT code.", "As the Fermi level rises through the gap, the defect's charge goes from 0 to −1. (0/−1) is shallow: no deeper state of its hole was found, and a hydrogen-like model with a calculated band mass of 0.5 free-electron masses binds it by roughly 0.052 eV. No positive state was found to be stable in the gap.", "Counting from the valence-band top, the study from r²SCAN's energies, in the same gap, has (0/−1) shallow, about 0.052 eV from the valence-band top by a hydrogen-like model.", "At a charge of −1, its 2 nearest S (at first 2.28 Å away) move about 0.05 Å inwards, and its 2 nearest Se (at first 2.44 Å away) move about 0.15 Å inwards.", "In HSE06 some of the charge is in a band at a charge of 0, so that state is left out.", "These further numbers aren't settled. A state at a charge of 0 isn't counted, since some of the charge is in a band. If it is counted, then by HSE06's own states, at 0 and −1, (0/−1) lies 0.09 eV above the valence-band top. The energy of so spread a hole depends on the cell. At its one k-point, the perfect crystal's highest filled level lies 0.16 eV below the valence-band top, and the hole gains up to 0.13 eV by exchange with itself."]}, "run_times": {"this_property": ["Our DFT code, r²SCAN single point (8 atoms, 60 k-points): 11 s on 4 vCPUs (Intel Xeon 6975P-C).", "Our DFT code, HSE06 single point with band energies (8 atoms, 5×5×5 k-mesh, bands at 2 k-points): 2.0 min on 16 vCPUs (AMD EPYC).", "Our DFT code, r²SCAN single point with band energies (8 atoms, 5×5×5 k-mesh, bands at 4 k-points): 14 s on 4 vCPUs (AMD EPYC).", "Our DFT code, r²SCAN DFPT permittivity and Born charges with their ground state (8 atoms, 48 k-points): 1.8 min on 16 vCPUs (AMD EPYC).", "Our DFT code, r²SCAN DFPT Γ-point phonons with their ground state (8 atoms, 48 k-points): 12 min on 16 vCPUs (AMD EPYC).", "pydefect, finite-size charge corrections, 6 runs: 2 to 3 s each on 4 vCPUs, summing to 16 s.", "Its runs, timed or not, include those on the perfect crystal, and the semilocal search for the defect's structures."]}}